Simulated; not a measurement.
{"material": "amorphous La₅₈Zr₄₂ oxide", "family": "amorphous high-κ oxides", "design": {"base": "Zr", "second": "La", "second_percent": 58, "third": null, "third_percent": 0, "fourth": null, "fourth_percent": 0, "nitrogen": 0}, "nominal_atomic_percent": {"La": 21.4, "O": 63.1, "Zr": 15.5}, "method": "One cell of this glass, which learned potentials quenched from the melt and DFT then relaxed. One cell's values scatter about the glass's. Springs kept the hot anions from pairing. So fast a quench leaves more disorder than a real glass has, and the composition may really crystallise or unmix. VASP then calculated the cells in r²SCAN+rVV10 at one k-point, without spin. A cell counts as relaxed if no force is over 0.15 eV/Å. A learned potential proposes how the ions follow a strain or a field, and directions in which it slides are pinned. That can leave one cell's modulus a fifth too high. The moduli are Voigt's averages, an upper bound. Neighbours are counted within 1.32 times the cation's usual distance to its three nearest anions, and their means are over the cations. The mean bond length averages each kind of bond's median. The formation energy is from the elements' crystals and molecules, whose runs had their own cutoff and k-meshes, with no correction. The electrons' responses are plain r²SCAN's. The spectrum is of independent electrons on a finer mesh, with the empty bands raised by HSE06's shift. Tauc's line is fitted where α is 30,000 to 200,000 per cm, and no gap is given where it ends well below the cells' lowest transitions. The index is at 633 nm, from ε∞ in a finite field, with that spectrum's dispersion.", "check_against_measurements": {"summary": "Against measurements on dense films and bulk glasses of oxides and oxynitrides, this method's mean error, and its root-mean-square error in a change, were: density 1% low and 5% (45 cases); Young's modulus 18% low and 21% (29 cases); index 1% high and 3% (34 cases); dielectric constant κ 3% low and 37% (76 cases); Tauc gap 13% low and 23% (31 cases, and 1 with no value). Over amorphous materials of all sorts, they were 1% high and 2% for 50 bond lengths, and 1% high and 13% for 53 coordination numbers. No formation energy or thermal conductivity was compared.", "properties": {"density": {"bar": "met", "least_change_taken_as_resolved": "12%"}, "Young's modulus": {"bar": "missed, with an error in a change of 21% (23% among films), against a bar of 11% and 64% for predicting no change", "least_change_taken_as_resolved": "26%"}, "refractive index": {"bar": "missed, with an error in a change of 4.1% among films, against a bar of 3.5% and 19% for predicting no change", "least_change_taken_as_resolved": "7%"}, "dielectric constant κ": {"bar": "missed, with an error in a change of 37% (45% among films), against a bar of 15% and 90% for predicting no change", "least_change_taken_as_resolved": "57%"}, "Tauc gap": {"bar": "missed, with an error in a change of 23%, against a bar of 9% and 39% for predicting no change", "least_change_taken_as_resolved": "26%"}, "mean bond length": {"bar": "missed, with an error in a change of 2.7% among films, against a bar of 2% and 22% for predicting no change", "least_change_taken_as_resolved": "4%"}, "mean coordination number": {"bar": "missed, with an error in a change of 13% (15% among films), against a bar of 10% and 69% for predicting no change", "least_change_taken_as_resolved": "17%"}}}, "known_limit": "In the comparison with measurements, five of nine films with much La or Zr had a calculated κ of 1.6 to 1.8 times the measured one, though two of LaLuO₃ had a third too little. So a rise in κ that comes from adding either may not be real.", "atoms_in_the_cell": {"La": 22, "O": 65, "Zr": 16}, "density_g_per_cm3": 5.975, "youngs_modulus_gpa": 94.015, "mean_coordination": 6.579, "mean_bond_length_angstrom": 2.342, "formation_energy_ev_per_atom": -3.72, "static_dielectric_constant": 24.561, "refractive_index": 2.107, "tauc_gap_ev": 5.264, "bulk_modulus_gpa": 104.043, "shear_modulus_gpa": 34.836, "electronic_dielectric_constant": 4.3, "hse06_gap_between_levels_at_gamma_ev": 5.064, "failures": [], "structure_from_the_learned_potential": {"cubic_cell_side_angstrom": 11.57, "positions_angstrom": {"La": [[5.692, 6.854, 4.107], [2.342, 9.106, 5.731], [8.422, 6.259, 10.251], [0.096, 8.188, 8.628], [2.182, 1.275, 4.153], [5.325, 6.367, 7.587], [9.999, 5.289, 7.254], [11.005, 3.272, 2.093], [5.721, 10.463, 5.639], [9.033, 8.434, 5.841], [8.629, 0.586, 3.584], [7.973, 1.906, 7.979], [3.139, 3.961, 1.468], [5.152, 6.768, 0.1], [7.708, 3.057, 0.135], [6.809, 9.583, 8.769], [10.297, 11.263, 10.609], [11.356, 6.489, 0.559], [10.912, 3.347, 9.986], [8.14, 4.146, 4.16], [4.891, 3.28, 5.732], [11.339, 10.019, 2.925]], "O": [[9.848, 1.046, 6.901], [3.44, 2.153, 11.347], [1.711, 11.14, 7.567], [0.725, 10.957, 0.693], [10.549, 10.385, 8.454], [3.721, 5.522, 5.883], [3.528, 8.822, 1.16], [6.816, 5.178, 11.426], [9.467, 6.18, 5.14], [5.327, 3.959, 8.021], [4.311, 0.679, 4.912], [8.722, 2.632, 2.269], [1.201, 4.212, 11.481], [6.16, 10.704, 0.64], [9.028, 1.598, 9.954], [6.776, 2.139, 4.38], [0.11, 5.887, 9.571], [11.402, 4.111, 4.528], [1.649, 2.151, 1.968], [0.881, 1.383, 9.649], [7.679, 8.282, 3.98], [9.889, 10.552, 5.001], [4.053, 2.925, 3.403], [5.179, 10.863, 9.725], [11.496, 8.729, 10.842], [4.189, 9.698, 7.304], [3.601, 1.337, 8.504], [1.263, 5.649, 2.43], [6.289, 8.331, 1.607], [2.283, 9.078, 9.518], [8.77, 4.318, 8.994], [7.25, 5.767, 2.823], [9.2, 10.729, 1.71], [0.155, 3.407, 7.445], [4.159, 6.119, 2.26], [6.36, 11.041, 3.374], [10.171, 5.573, 2.626], [4.287, 8.892, 3.943], [4.009, 4.78, 10.736], [9.351, 7.373, 8.12], [2.824, 6.314, 8.298], [7.086, 11.349, 7.225], [1.695, 7.469, 4.231], [6.533, 8.203, 6.602], [4.041, 0.11, 1.942], [0.74, 1.171, 6.065], [0.566, 6.088, 6.291], [2.379, 3.742, 8.774], [6.236, 7.361, 9.605], [5.948, 1.893, 1.246], [2.272, 6.888, 11.549], [11.117, 1.783, 0.259], [9.807, 4.619, 0.043], [0.948, 8.414, 1.685], [2.61, 3.006, 6.2], [8.986, 3.379, 6.196], [8.349, 9.798, 10.545], [10.748, 1.546, 3.878], [6.379, 5.11, 5.5], [0.102, 9.021, 6.408], [8.978, 7.722, 0.868], [2.921, 11.201, 10.96], [10.489, 7.982, 3.644], [1.507, 10.632, 4.29], [5.928, 1.986, 10.166]], "Zr": [[2.119, 5.476, 10.08], [2.51, 7.326, 2.422], [4.335, 3.08, 9.522], [1.734, 1.814, 7.807], [8.769, 7.078, 2.769], [7.844, 9.556, 0.836], [10.804, 2.52, 5.722], [11.533, 6.182, 4.219], [3.306, 10.712, 8.823], [2.099, 4.939, 6.904], [4.951, 9.851, 2.224], [1.555, 1.197, 0.106], [1.82, 9.329, 11.501], [4.917, 0.562, 11.394], [5.356, 1.368, 3.086], [11.161, 11.027, 6.657]]}}, "structure_relaxed_by_dft": {"cubic_cell_side_angstrom": 11.558, "positions_angstrom": {"La": [[5.657, 6.821, 4.115], [2.332, 9.088, 5.731], [8.421, 6.26, 10.226], [0.09, 8.195, 8.616], [2.177, 1.297, 4.164], [5.343, 6.353, 7.589], [10.005, 5.293, 7.233], [10.989, 3.253, 2.101], [5.701, 10.46, 5.636], [8.997, 8.436, 5.837], [8.625, 0.584, 3.648], [7.943, 1.931, 7.969], [3.159, 3.949, 1.468], [5.168, 6.745, 0.102], [7.705, 3.052, 0.147], [6.841, 9.571, 8.762], [10.305, 11.255, 10.597], [11.335, 6.492, 0.554], [10.906, 3.343, 9.984], [8.141, 4.156, 4.165], [4.892, 3.273, 5.72], [11.336, 10.011, 2.914]], "O": [[9.788, 1.019, 6.793], [3.439, 2.15, 11.31], [1.698, 11.109, 7.58], [0.736, 10.939, 0.697], [10.516, 10.386, 8.421], [3.731, 5.556, 5.849], [3.529, 8.813, 1.157], [6.821, 5.167, 11.397], [9.438, 6.194, 5.127], [5.356, 3.923, 7.998], [4.301, 0.686, 4.911], [8.698, 2.609, 2.298], [1.213, 4.204, 11.46], [6.181, 10.719, 0.656], [9.03, 1.605, 9.937], [6.757, 2.124, 4.416], [0.103, 5.889, 9.565], [11.347, 4.118, 4.543], [1.662, 2.15, 1.975], [0.894, 1.371, 9.652], [7.639, 8.277, 3.968], [9.864, 10.523, 4.979], [4.062, 2.93, 3.409], [5.187, 10.832, 9.717], [11.476, 8.731, 10.828], [4.161, 9.661, 7.28], [3.617, 1.333, 8.482], [1.242, 5.647, 2.423], [6.288, 8.324, 1.593], [2.28, 9.057, 9.499], [8.757, 4.332, 8.976], [7.212, 5.754, 2.818], [9.202, 10.723, 1.74], [0.137, 3.397, 7.458], [4.148, 6.093, 2.25], [6.356, 11.033, 3.375], [10.127, 5.556, 2.621], [4.272, 8.881, 3.941], [4.011, 4.778, 10.718], [9.321, 7.372, 8.104], [2.822, 6.309, 8.287], [7.087, 11.336, 7.202], [1.676, 7.468, 4.218], [6.539, 8.195, 6.622], [4.042, 0.106, 1.94], [0.739, 1.175, 6.091], [0.577, 6.088, 6.274], [2.383, 3.742, 8.753], [6.24, 7.359, 9.595], [5.896, 1.943, 1.244], [2.274, 6.893, 11.527], [11.118, 1.772, 0.267], [9.794, 4.602, 0.053], [0.947, 8.399, 1.676], [2.595, 3.011, 6.179], [8.981, 3.38, 6.203], [8.355, 9.81, 10.546], [10.778, 1.539, 3.881], [6.388, 5.115, 5.519], [0.07, 8.992, 6.388], [8.969, 7.706, 0.857], [2.936, 11.175, 10.947], [10.468, 7.962, 3.608], [1.474, 10.649, 4.33], [5.942, 1.971, 10.139]], "Zr": [[2.124, 5.474, 10.071], [2.505, 7.311, 2.416], [4.348, 3.066, 9.509], [1.737, 1.813, 7.817], [8.729, 7.067, 2.759], [7.852, 9.56, 0.85], [10.799, 2.516, 5.729], [11.507, 6.192, 4.201], [3.311, 10.687, 8.812], [2.123, 4.951, 6.88], [4.952, 9.83, 2.222], [1.563, 1.19, 0.126], [1.83, 9.304, 11.481], [4.915, 0.551, 11.378], [5.354, 1.366, 3.08], [11.153, 11.009, 6.631]]}}, "run_times": ["melt and quench on the learned potential PET-MAD-S 1.6 (with VASP's single points, to correct its pressure), 6 runs (100 to 103 atoms): 4,862 to 8,446 s each on 4 vCPUs (AMD EPYC, Intel Xeon).", "r²SCAN+rVV10 relaxation in VASP, 6 runs (100 to 103 atoms): 473 to 1,780 s each on 16 vCPUs (AMD EPYC, Intel Xeon).", "r²SCAN response to a field in VASP, 4 runs (103 atoms): 2,128 to 4,962 s each on 16 vCPUs (AMD EPYC, Intel Xeon).", "r²SCAN+rVV10 force constants in VASP, 4 runs (103 atoms): 1,076 to 1,583 s each on 16 vCPUs (AMD EPYC).", "r²SCAN+rVV10 elastic constants in VASP, 6 runs (100 to 103 atoms): 1,211 to 4,538 s each on 16 vCPUs (AMD EPYC, Intel Xeon).", "HSE06 levels in VASP, 4 runs (103 atoms): 620 to 663 s each on 16 vCPUs (AMD EPYC).", "r²SCAN optical spectrum in VASP, 4 runs (103 atoms): 944 to 2,332 s each on 16 vCPUs (AMD EPYC, Intel Xeon)."]}